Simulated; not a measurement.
{"formula": "Ag2Pb2US6", "space_group": "C2/m", "property": "electric field gradients and quadrupole couplings", "method": {"name": "r²SCAN+rVV10", "program": "dft", "known_error": "In our tests on 74 crystals, 83 quadrupole couplings of various elements lay typically 10% from the measured ones, and within 25% four times in five, though small ones can be far off."}, "notes": ["The gradients are for atoms at rest. Vzz is the tensor's principal value of largest size. A coupling is the size of eQVzz/h, for the isotope's tabulated quadrupole moment Q (Stone, IAEA, INDC(NDS)-0833, 2021). A site's number counts its element's sites in the structure's order.", "Spin–orbit coupling is left out, which can move the gradients at and beside Pb and U. In our tests it moved some heavy elements' by next to nothing, and Bi's in Bi₂Se₃ by over half.", "We haven't compared a gradient at Pb with measurement, so the known error doesn't cover it.", "The remaining notes are on the crystal's structure and ground state.", "r²SCAN+rVV10 puts Cu's and Ag's filled d levels too high, so such a compound's gap is typically 0.6 to 1.1 eV too narrow, and can close.", "With spin–orbit coupling a gap in r²SCAN+rVV10 is usually too narrow, so it needn't be nearer the real one than the gap without."], "caution": "Some of these results are doubtful; see the notes after them.", "values": {"sites": {"Ag": {"Vzz_1e21_V_per_m2": -8.46, "asymmetry": 0.74}, "Pb": {"Vzz_1e21_V_per_m2": 10.1, "asymmetry": 0.33}, "U": {"Vzz_1e21_V_per_m2": null}, "S1": {"Vzz_1e21_V_per_m2": -5.71, "asymmetry": 0.45, "Vzz_axis": "at 13° to its shortest bond (to U)", "isotope": "33S", "quadrupole_coupling_size_MHz": 9.58, "highest_NQR_line_MHz": 4.95}, "S2": {"Vzz_1e21_V_per_m2": 4.69, "asymmetry": 0.88, "Vzz_axis": "towards a neighbouring Ag", "isotope": "33S", "quadrupole_coupling_size_MHz": 7.88, "highest_NQR_line_MHz": 4.42}}}, "structure": {"cell": {"a": 7.272, "b": 12.449, "c": 6.294, "beta": 103.79}, "sites": [["Ag", "4g", 0, 0.1227, 0], ["Pb", "4h", 0, 0.3276, 0.5], ["U", "2c", 0, 0, 0.5], ["S", "4i", 0.2492, 0, 0.2747], ["S", "8j", 0.2005, 0.1508, 0.736]], "relaxed_in": "r²SCAN+rVV10", "starting_structure": "a calculated one from the Alexandria database"}, "ground_state": {"method": "r²SCAN+rVV10", "program": "dft", "energy_above_hull_meV_per_atom": 37, "magnetic_order": "none"}, "notes_on_the_results": {"notes": ["In 10²¹ V/m², Vzz comes out as +24.3 (asymmetry 0.62) at U. That isn't given as a value, since the f shell may be partly filled, and this calculation can't be relied on for which of its orbitals are filled.", "By Löwdin's projections, S1's p orbital along the axis of Vzz holds 1.55 electrons, and the two across it 1.51 each on average; S2's p orbital along the axis of Vzz holds 1.50 electrons, and the two across it 1.55 each on average. These counts move charge from anions to cations, so they compare only between sites with like neighbours, and to about 0.03 electron. In our tests an imbalance of under 0.2 electron followed the gradient poorly.", "Where the asymmetry is near 1, Vzz's sign and axis say little."]}, "run_times": {"this_property": ["r²SCAN+rVV10 single point with electric field gradients (11 atoms, 150 k-points): 18 s on 16 vCPUs (AMD EPYC).", "r²SCAN+rVV10 single point (11 atoms, 150 k-points): 10 s on 16 vCPUs (AMD EPYC).", "Together these used 7.5 vCPU-minutes."]}}